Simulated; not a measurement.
{"formula": "Na4PaPu3S8", "space_group": "R-3m", "property": "Bader charges", "method": {"name": "r²SCAN, with Bader's analysis of the density", "program": "our DFT code", "known_error": "In our tests on over 100 crystals, our DFT code's and VASP's mean charges of an element differed by 0.01 e in the median, and by about 0.3 e at most, in perchlorates, where our DFT code's match a calculation with all the electrons."}, "notes": ["A Bader charge is not an oxidation state: in a salt it's usually smaller, and in an alloy it also counts how the atoms share the space.", "Our own script averages the atoms' charges, and gives any maximum of the density on a bond between two like atoms of a non-metal or metalloid to those atoms.", "Electrons between the atoms, as in an electride, count as an atom's unless the density has a maximum there.", "The values leave out spin–orbit coupling.", "The remaining notes are on the crystal's structure and ground state.", "Few compounds of Pa have been made, so a missing competing phase is likelier than usual.", "A partly filled 5f shell has several states in r²SCAN, and a calculation can end in one that is up to 0.1 eV per atom above the lowest, with another gap and another ranking of the magnetic orders.", "The ground state's moments on protactinium and plutonium are the spins alone, without the orbital moments that spin–orbit coupling brings. The real moments on protactinium and plutonium, and their order, may be quite different, or they may vanish.", "r²SCAN can give a metal moments that are too large, or that the real one lacks, and can choose the wrong order."], "caution": "The crystal's structure or ground state is in some doubt; see the notes after the results.", "values": {"mean_charges_e": {"Na": 0.87, "Pa": 2.19, "Pu": 1.72, "S": -1.35}, "mean_basin_volumes_Å3": {"Na": 9.6, "Pa": 20.5, "Pu": 21.1, "S": 32.7}}, "structure": {"cell": {"a": 8.189, "c": 19.787}, "sites": [["Na", "3a", 0, 0, 0], ["Na", "9e", 0.5, 0, 0], ["Pa", "3b", 0, 0, 0.5], ["Pu", "9d", 0.5, 0, 0.5], ["S", "6c", 0, 0, 0.2443], ["S", "18h", 0.1624, 0.8376, 0.5771]], "relaxed_in": "r²SCAN", "starting_structure": "a calculated one from the Alexandria database"}, "ground_state": {"method": "r²SCAN", "program": "our DFT code", "energy_above_hull_meV_per_atom": 3, "magnetic_order": "ferromagnetic", "kind_of_order_is_decided_in_this_method": false}, "notes_on_the_results": {"notes": ["The remaining notes are on the crystal's structure and ground state.", "The magnetic order is undecided, since the lowest states are too close to rank with confidence.", "The ground state's Fermi level lies less than 0.1 eV above a gap of about 0.3 eV, with 1 electron between them for every 16 atoms. r²SCAN puts the filled 5f levels of protactinium and plutonium too high and the empty ones too low, which can close a gap, and then makes its magnetic order unreliable."]}, "run_times": {"this_property": ["Our DFT code, r²SCAN single point with Bader charges (16 atoms, 8×8×8 k-mesh, spin-polarised): 1.8 min on 16 vCPUs (AMD EPYC)."]}}